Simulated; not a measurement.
{"formula": "PbAl2O4", "space_group": "Ama2", "property": "surface energy and band edges", "of": {"face": "(0 1 0)", "termination": "half a plane of O, with Pb at 0.28 Å beneath it as cut"}, "method": {"name": "r²SCAN on a slab, with HSE06 for the band edges that are marked so", "program": "dft", "known_error": "In our tests on ten faces, ionisation energies were on average 0.4 eV off in HSE06 and 0.8 in r²SCAN, and up to 1.1 and 1.7 too low (MgO), and seven faces' affinities 0.3 and 0.4 eV off on average, and up to 0.9 and 1.2; the surface energy is untested."}, "notes": ["The cut parts groups that share a corner in the crystal, and leaves the bridging O on only one of them. Such a face may bond again in a way that wasn't found, and lie much lower.", "The band edges are the crystal's own, and leave out the face's states in the gap.", "The cut leaves half of one plane on each side, and a face that ends in a whole plane can have very different values.", "The cut breaks 4.6 Al–O (1.75 Å) bonds per nm², besides 4.6 Pb–O (2.81 Å) contacts, for the two new faces together.", "The slab is bare and stoichiometric. A learned potential (PET-OMat) chose its cut and starting positions, from which r²SCAN relaxed it, with its middle held. A reconstruction may have been missed.", "The remaining notes are on the crystal's structure and ground state.", "The gap in r²SCAN is typically 20 to 30% too narrow, by our tests.", "With spin–orbit coupling a gap in r²SCAN is usually too narrow, so it needn't be nearer the real one than the gap without."], "values": {"surface_energy_J_per_m2": 1.19, "ionisation_energy_eV": 6.83, "electron_affinity_eV": 2.35, "ionisation_energy_hse06_eV": 7.33, "electron_affinity_hse06_eV": 2.06, "gap_at_face_eV": 3.71, "filled_surface_states_above_valence_top_eV": 0.77, "tensile_surface_stress_averaged_over_directions_N_per_m": -0.3, "outer_atoms_move_out_from_slab_middle_A": {"O": -0.06}}, "structure": {"cell": {"a": 8.467, "b": 9.252, "c": 5.084}, "sites": [["Pb", "4b", 0.25, 0.0299, 0], ["Al", "8c", 0.0542, 0.1718, 0.4687], ["O", "4a", 0, 0, 0.3588], ["O", "4b", 0.25, 0.1856, 0.3501], ["O", "8c", 0.0555, 0.1911, 0.8126]], "relaxed_in": "r²SCAN", "starting_structure": "a measured one from the Crystallography Open Database", "slab": {"atoms": 70, "thickness_A": 23.1, "surface_cell": {"a": 5.08, "b": 8.47, "gamma": 90.0}}}, "ground_state": {"method": "r²SCAN", "program": "dft", "energy_above_hull_meV_per_atom": 6, "magnetic_order": "none"}, "notes_on_the_results": {"notes": ["The values leave out spin–orbit coupling, which takes the crystal's gap from 4.48 to 4.23 eV, and can move both band edges.", "Another cut of this face gives 1.15 J/m², as the mean of its two sides."]}, "run_times": {"this_property": ["The learned potential PET-OMat, first guess at the structure, which DFT may not use (14 atoms): 14 s on 4 vCPUs (AMD EPYC).", "The learned potential PET-OMat, screening and relaxations of candidate slabs, 4 runs (at most 128 atoms): from 3.0 min (1 face) to 11 min (13 faces) on 16 vCPUs (AMD EPYC), summing to 22 min.", "r²SCAN single point, 23 runs: from 8 s (28 atoms, 16 k-points, cell with vacuum) to 3.2 min (70 atoms, 66 k-points, cell with vacuum) on 16 vCPUs, summing to 17 min.", "r²SCAN single point, 11 runs: from 6 s (14 atoms, 48 k-points) to 38 s (28 atoms, 36 k-points) on 4 vCPUs, summing to 4.8 min.", "r²SCAN relaxation in a fixed cell (28 atoms, 16 k-points, cell with vacuum, 5 steps): 4 s on one H100 GPU.", "r²SCAN relaxation in a fixed cell, 11 runs (cell with vacuum): from 18 s (56 atoms, 8 k-points, 7 steps) to 97 s (140 atoms, 4 k-points, 7 steps) on 16 vCPUs, summing to 8.1 min.", "r²SCAN single point with band energies, 6 runs (cell with vacuum): from 42 s (42 atoms, 16 k-points, bands at 38 k-points) to 2.8 min (140 atoms, 8 k-points, bands at 13 k-points) on 16 vCPUs (AMD EPYC), summing to 9.8 min.", "r²SCAN single point with band energies, 2 runs (14 atoms, bands at 1 k-point): 7 s (32 k-points) and 8 s (48 k-points) on 4 vCPUs (AMD EPYC).", "HSE06 single point with band energies (14 atoms, 32 k-points, bands at 2 k-points): 18 s on 16 vCPUs (AMD EPYC).", "HSE06 single point, 6 runs (cell with vacuum): from 33 s (28 atoms, 9 k-points) to 2.5 min (84 atoms, 3 k-points) on 16 vCPUs (AMD EPYC), summing to 8.1 min.", "Together these used 18 vCPU-hours and 4 s of an H100.", "These runs were for 8 cuts of its faces together."]}}